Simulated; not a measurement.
{"formula": "Hf6FePt2", "space_group": "Amm2", "property": "Mössbauer parameters", "of": {"nucleus": "57Fe"}, "method": {"name": "r²SCAN", "program": "dft", "known_error": "In our tests its isomer shifts missed 37 measured ones by 0.07 mm/s on average, and its splittings were typically a quarter off, but far more in FeSi, FeP and FeSe and where d orbitals are nearly degenerate."}, "notes": ["The parameters are for atoms at rest. Velocities are for the γ ray of 14.41 keV. The splitting has the sign of eQVzz, for the excited level's tabulated quadrupole moment Q of +160 mb (Stone, IAEA, INDC(NDS)-0833, 2021).", "The isomer shift is against α-iron, at room temperature, from the density at the nucleus by a straight line that is fitted to the measured shifts of 37 sites.", "Spin–orbit coupling is left out, which can move the gradients at and beside Hf and Pt. In our tests it moved some heavy elements' by next to nothing, and Bi's in Bi₂Se₃ by over half.", "The remaining notes are on the crystal's structure and ground state.", "r²SCAN puts the magnetic metals Cr, Fe and Co too low in energy beside many of their compounds, so one that has been made can seem unstable, most of all where that element is among its competing phases."], "values": {"sites": {"Fe": {"isomer_shift_mm_per_s": -0.59, "quadrupole_splitting_mm_per_s": 0.89, "Vzz_1e21_V_per_m2": 4.94, "asymmetry": 0.7, "Vzz_axis": "along a"}}}, "structure": {"cell": {"a": 3.358, "b": 13.708, "c": 7.444}, "sites": [["Hf", "2a", 0, 0, 0], ["Hf", "2b", 0.5, 0, 0.3615], ["Hf", "4d", 0, 0.1931, 0.3586], ["Hf", "4e", 0.5, 0.1284, 0.6994], ["Fe", "2a", 0, 0, 0.6268], ["Pt", "4e", 0.5, 0.1619, 0.0645]], "relaxed_in": "r²SCAN", "starting_structure": "a calculated one from the Alexandria database"}, "ground_state": {"method": "r²SCAN", "program": "dft", "energy_above_hull_meV_per_atom": 97, "magnetic_order": "none"}, "notes_on_the_results": {"notes": ["By Löwdin's projections, Fe's d orbitals hold 7.02 electrons, and dxy + dx²−y² − (dxz + dyz)/2 − dz² is −0.03, with z along the axis of Vzz. These counts move charge from anions to cations, so they compare only between sites with like neighbours, and to about 0.03 electron. A positive imbalance makes Vzz more positive, but uneven p orbitals, which aren't counted, often outweigh it."]}, "run_times": {"this_property": ["r²SCAN single point with electric field gradients, 2 runs (9 atoms): 45 s (1,200 k-points) and 76 s (2,304 k-points) on 16 vCPUs (AMD EPYC).", "r²SCAN single point (9 atoms, 512 k-points): 93 s on 4 vCPUs (AMD EPYC).", "Together these used 38 vCPU-minutes."]}}